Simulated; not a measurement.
{"defect": "Ga in place of As (an antisite)", "place": "5.2 Å into the GaAs from interface 1, the upper (110) face of GaAs under HfO₂", "stack": "HfO₂ on GaAs(110)", "series": ["Ga on the As site of GaAs in a stack of HfO₂ on GaAs(110), by its depth at interface 1, the upper (110) face of GaAs under HfO₂"], "model": "The clean cell has 217 atoms and is 11.3 × 12.0 Å in the plane. It repeats 16 Å of GaAs and 11 Å of amorphous HfO₂, with no vacuum. The cell is a periodic stack of 16 Å of GaAs(110), at its own r²SCAN lattice in the plane, and 11 Å of amorphous HfO₂, of about 9.7 g/cm³. The channel's two faces have 10 As–Hf, 10 Ga–O, 2 Ga–H and 2 As–H bonds. The film has just enough oxygen to close every shell. The learned potentials NEP89 and PET-MAD melted the film and cooled it over about 160 ps, with restraints that kept the faces' chosen bonds, the layers and a small dipole, and kept it from crystallising. It was chosen from several such quenches for a clean gap and a weak field in the channel, in r²SCAN. r²SCAN made and undid 12 defects in it, to let it settle, and relaxed its atoms and its period. A real interface has many local structures, and this is only one model. Its faces' As was allowed to bond to the film's metal but not to O, which sets a large dipole. One As atom there is threefold. In HSE06 the film's bands, and probably its defects' levels with them, lie 1.1 eV lower against the channel than on a cation-terminated (001) face, and the barrier for electrons is 1.0 eV in place of 2.1.", "method": "Plane-wave PAW DFT in our DFT code, with waves that fade out about a cutoff of 510 eV and end at 561, the one k-point (¼, ¼, ¼) and 0.01 eV of Gaussian smearing. The meta-GGA r²SCAN and the screened hybrid HSE06 each relaxed all the atoms, at a fixed lattice. The learned potential PET-MAD, which knows no charge, relaxed 46 starts near this site and proposed 10 forms. Rough neutral single points, and then the relaxed states' orbitals, suggested which charges could be stable with the Fermi level between about -0.2 and 1.5 eV on HSE06's scale below. No charge past ±4 was tried, nor past ±2 in a cell that differs from the clean one only by an O atom or an added H. r²SCAN relaxed the likeliest forms, and some that were built by rule, with the charge +4, +3, +2, +1, 0, −1 or −2. In each charge that it held, it also relaxed any new form among the lowest two that another learned potential found from those forms and 32 or more distortions. That search had two rounds, whose starts and forms are counted together, repeats included. The second had more and other distortions, and handed up to twice as many forms to r²SCAN. HSE06 relaxed the lowest of them and further starts, with the charge +2, +1, 0, −1 or −2. Each charge's lowest state was then solved again, in every functional, with a free spin and a search for lower electronic states. A charge counts only if it stays at the defect. Its periodic images are removed by this study's own solution of Komsa and Pasquarello's model, with a Gaussian charge and a fitted dipole between layers of calculated permittivity, lined up at the far atoms. As a check, HSE06 relaxed each state again in a cell of twice the area, without that search. A layer's band edges are calculated apart, in the same functional on a k-mesh, and lined up by the potential at its inner atoms. They are the bulk material's, and lack a thin layer's confinement, though a monolayer's are those of the lone sheet. A crystal's have r²SCAN's shift from spin–orbit coupling, which nothing else has, and a glass's lie in the tails of its bands. No energy has vibrations or temperature.", "known_errors": "Against 10 measured levels of dangling bonds at Si and SiC under SiO₂, HSE06 was 0.58 eV off on average (28% of the gap). That failed our check, as it did no better between like cases than predicting no change. On Si its +1/0 levels were on average 0.31 eV too low (28%), and its 0/−1 levels 0.13 eV too high (12%). On SiC those of a C adatom over a second-layer C, which may not be the measured centre, were 2.01 eV too high (62%). Against 46 measured levels of main-group defects in bulk crystals, placed in the middle of such stacks' channels, HSE06 gave a value for 43, and was 0.13 eV off on average (7% of the gap). That missed our marks, but beat predicting no change between like cases. Against 24 measured levels of transition metals placed likewise, HSE06 was 0.18 eV off on average (13% of the gap). That passed our check. Against 9 measured levels in insulators, which are less surely assigned, HSE06 gave a value for 7, and was 0.54 eV off on average (8% of the insulator's calculated gap), mostly too low. That missed our marks, but beat predicting no change between like cases. Against 36 measured valence offsets at insulators, HSE06 was 0.73 eV off on average (36% of their size), mostly too low. That missed our marks, but beat predicting no change between like cases. HSE06's isotropic hyperfine couplings were a median of 22% from 9 measured ones. That missed our marks, but beat predicting no change between like cases. This stack's HSE06 barrier for holes from GaAs into amorphous HfO₂, as a mean over its interfaces, is 0.92 eV (38%) over the median of 3 laboratories' measurements, which span 0.8 eV. This stack's HSE06 barrier for electrons from the valence edge of GaAs into amorphous HfO₂, as a mean over its interfaces, is 1.04 eV (32%) under one laboratory's measurement. A 4×4 k-mesh moved r²SCAN's formation energies of seven defects by up to 0.03 eV (about 1%) in a stack on Si that is 12 Å wide, and a Si vacancy's by 0.18 eV (about 5%) in one of 11 Å. The search for forms had one round unless the method says two, and it can miss a lower one, above all in a glass. After one round, a harder search put some charge over 0.1 eV lower in r²SCAN in 18 of 70 random defects, by 0.55 eV on average (19% of those formation energies) and up to 1.3. After two, a third round did so in 8 of 50 others, by 0.47 eV on average (23% of those formation energies) and up to 1.0. A state with fewer than two unpaired electrons had our DFT code's light search for lower electronic states, and its standard one lowered none of 180 such states. In 139 defects, VASP's r²SCAN levels on the same structures differed by 0.02 eV on average (0.8% of the first layer's HSE06 gap).", "notes": ["In charge +2 the atoms ended in different forms in HSE06 and r²SCAN, so part of their difference is one of structure.", "In charge +2 it lies 4.2 Å into the GaAs from interface 1, the upper (110) face of GaAs under HfO₂.", "At a level outside the gap of GaAs, one of the two charges would in time give its carrier to those bands. It stays at the defect here, since this thin cell's gap is wider or its own atoms hold it."], "conventions": "Edges, levels and orbitals count from each functional's own valence edge of GaAs, where that layer comes nearest to the defect. A formation energy has the Fermi level there, and exchanges atoms with α-Ga and grey As. A solid element has its r²SCAN structure, with rVV10 for As, a dense k-mesh, and no spin unless it's Cr, Mn, Fe, Co or Ni. A hybrid's energy for a metal is a doubtful zero, as the program often warned there of an unstable state, and its search lowered Co and Ni by 0.1 to 0.3 eV an atom. Atoms keep their numbers in the clean stack. The near atoms' places count from the defect's centre, with z across the layers. Each is at its periodic image nearest that, so a bond may cross the cell's edge. An IAO charge is an atom's charge in our DFT code's intrinsic atomic orbitals. A distortion includes any shift of whole layers against each other, which so small a cell can exaggerate.", "the_site_in_the_clean_stack_in_HSE06": {"atoms": [{"atom": "As62", "bonds_angstrom": ["Ga 2.449", "Ga 2.455", "Ga 2.456", "Ga 2.486"], "bond_angles_degrees": [106.8, 107.8, 109.0, 109.6, 110.8, 112.9], "iao_charge": -0.09}]}, "band_edges_eV": {"HSE06": {"GaAs": {"valence": 0.0, "conduction": 1.25}, "amorphous HfO₂": {"valence": -3.42, "conduction": 2.13}}, "HISS": {"GaAs": {"valence": 0.0, "conduction": 1.62}, "amorphous HfO₂": {"valence": -3.88, "conduction": 2.48}}, "TASK": {"GaAs": {"valence": 0.0, "conduction": 1.56}, "amorphous HfO₂": {"valence": -3.07, "conduction": 2.25}}, "r²SCAN": {"GaAs": {"valence": 0.0, "conduction": 0.85}, "amorphous HfO₂": {"valence": -2.88, "conduction": 1.56}}, "G₀W₀ from HSE06, in the bulk crystal, on HSE06's scale, with no like correction to the defect's levels": {"known_error": "G₀W₀'s edges aren't shown to be better than the hybrids'. It has no vertex terms or vibrations, its gap of Si is 1.41 eV, or 26% over the 1.12 measured at room temperature, and a start from r²SCAN made seven crystals' gaps 6 to 15% narrower.", "GaAs": {"valence": -0.58, "conduction": 0.91}}}, "lowest held charges as the Fermi level rises through the gap of GaAs": {"HSE06": ["+1", "0", "−1", "−2"], "HISS": ["+1", "0", "−1", "−2"], "TASK": ["0", "−1", "−2"], "r²SCAN": ["0", "−1", "−2"]}, "charge_transition_levels": [{"charges": "+2/+1", "eV": {"HSE06": -0.11, "HISS": -0.01, "TASK": -0.35, "r²SCAN": -0.35}, "against GaAs": {"under the valence edge": ["HSE06", "HISS", "TASK", "r²SCAN"]}, "in_HSE06": {"both_charges_can_be_the_lowest": true, "mass_weighted_distortion_angstrom_root_u": 11.1, "note": "The two charges differ in their bonds, so the distortion and any relaxation energy include that rebonding, which may have a barrier.", "from the edges of GaAs, eV": {"over_valence": -0.11, "under_conduction": 1.36}, "from the edges of amorphous HfO₂, eV": {"over_valence": 3.32, "under_conduction": 2.24}, "at the fixed atoms of charge +2": {"vertical_level_eV": 0.67, "relaxation_energy_eV": 0.78}, "eV in a cell of twice the area": -0.12}}, {"charges": "+1/0", "eV": {"HSE06": 0.05, "HISS": 0.15, "TASK": -0.1, "r²SCAN": -0.1}, "against GaAs": {"in the gap": ["HSE06", "HISS"], "under the valence edge": ["TASK", "r²SCAN"]}, "in_HSE06": {"both_charges_can_be_the_lowest": true, "mass_weighted_distortion_angstrom_root_u": 2.9, "from the edges of GaAs, eV": {"over_valence": 0.05, "under_conduction": 1.2}, "from the edges of amorphous HfO₂, eV": {"over_valence": 3.47, "under_conduction": 2.08}, "at the fixed atoms of charge +1": {"vertical_level_eV": 0.32, "relaxation_energy_eV": 0.28}, "at the fixed atoms of charge 0": {"vertical_level_eV": -0.15, "relaxation_energy_eV": 0.2}, "eV in a cell of twice the area": 0.04}}, {"charges": "0/−1", "eV": {"HSE06": 0.46, "HISS": 0.7, "TASK": 0.37, "r²SCAN": 0.16}, "against GaAs": {"in the gap": ["HSE06", "HISS", "TASK", "r²SCAN"]}, "in_HSE06": {"both_charges_can_be_the_lowest": true, "note": "The two charges differ in their bonds, so the distortion and any relaxation energy include that rebonding, which may have a barrier.", "from the edges of GaAs, eV": {"over_valence": 0.46, "under_conduction": 0.79}, "from the edges of amorphous HfO₂, eV": {"over_valence": 3.89, "under_conduction": 1.67}, "at the fixed atoms of charge 0": {"vertical_level_eV": 1.17, "relaxation_energy_eV": 0.7}, "at the fixed atoms of charge −1": {"vertical_level_eV": 0.13, "relaxation_energy_eV": 0.34}, "eV in a cell of twice the area": 0.48}}, {"charges": "−1/−2", "eV": {"HSE06": 0.64, "HISS": 0.8, "TASK": 0.56, "r²SCAN": 0.43}, "against GaAs": {"in the gap": ["HSE06", "HISS", "TASK", "r²SCAN"]}, "in_HSE06": {"both_charges_can_be_the_lowest": true, "mass_weighted_distortion_angstrom_root_u": 2.7, "from the edges of GaAs, eV": {"over_valence": 0.64, "under_conduction": 0.61}, "from the edges of amorphous HfO₂, eV": {"over_valence": 4.06, "under_conduction": 1.49}, "at the fixed atoms of charge −1": {"vertical_level_eV": 0.92, "relaxation_energy_eV": 0.28}, "at the fixed atoms of charge −2": {"vertical_level_eV": 0.41, "relaxation_energy_eV": 0.23}, "eV in a cell of twice the area": 0.61}}], "U = E(q+1) + E(q−1) − 2E(q), in eV, by q": {"+1": {"HSE06": 0.15, "HISS": 0.15, "TASK": 0.25, "r²SCAN": 0.25}, "0": {"HSE06": 0.42, "HISS": 0.55, "TASK": 0.47, "r²SCAN": 0.26}, "−1": {"HSE06": 0.17, "HISS": 0.1, "TASK": 0.19, "r²SCAN": 0.28}}, "charge_states": [{"charge": "+2", "formation_energy_eV": {"HSE06": 2.66, "HISS": 2.59, "r²SCAN": 2.94}, "in_HSE06": {"net_spin_moment_mu_B": 0, "atoms": [{"atom": "Ga218", "bonds_angstrom": {"Ga72": 2.417, "Ga67": 2.428, "As87": 2.752}, "bond_angles_degrees": [111.8, 112.7, 121.0], "iao_charge": 0.07}, {"atom": "As87", "bonds_angstrom": {"Ga76": 2.362, "Ga91": 2.544, "Ga94": 2.56, "Ga218": 2.752}, "bond_angles_degrees": [70.0, 86.4, 96.5, 114.9, 119.2, 123.3], "iao_charge": -0.18, "iao_charge_in_the_clean_stack": -0.34}, {"atom": "Hf154", "bonds_angstrom": {"O175": 2.023, "O137": 2.031, "O135": 2.137, "O139": 2.152, "O102": 2.275, "As89": 2.8}, "iao_charge": 1.46, "iao_charge_in_the_clean_stack": 1.41}], "new_bonds_angstrom": {"Ga67–Ga218": 2.43, "Ga72–Ga218": 2.42, "As87–Ga218": 2.75}, "broken_bonds_angstrom": {"As87–Hf154": 3.5}, "largest_move_of_a_host_atom_angstrom": {"within 5 Å": 0.69, "beyond": 0.17}, "localised_orbitals": [{"eV": 0.63, "spin": "both", "filling": 0.0, "share_on_the_near_atoms": 0.69, "largest_shares": {"Ga218": 0.24, "Ga76": 0.15, "Ga50": 0.07, "As87": 0.04}}, {"eV": 1.35, "spin": "both", "filling": 0.0, "share_on_the_near_atoms": 0.54, "largest_shares": {"Ga50": 0.25, "Ga218": 0.08, "As87": 0.08, "As39": 0.04}}], "included_correction_for_periodic_images_eV": 0.23, "near_atoms_angstrom": {"Ga218": [0.36, 0.0, 1.05], "Ga67": [1.22, -2.09, 0.17], "Ga72": [1.15, 2.13, 0.22], "Ga50": [-1.79, -0.01, -2.13], "Ga76": [-2.0, 0.01, 2.83], "As55": [2.64, 2.01, -1.75], "As39": [-0.08, -0.02, -3.79], "As87": [0.15, -0.06, 3.8], "As57": [2.67, -2.03, -1.82], "As51": [-3.0, -2.04, -1.71], "As83": [2.7, 2.08, 2.16], "As64": [-0.23, -4.02, 0.25], "As49": [-2.97, 2.06, -1.83], "As79": [2.94, -2.08, 1.97], "As65": [-0.18, 4.12, 0.3], "As77": [-2.93, 2.08, 2.07], "As73": [-3.17, -2.05, 2.46], "Ga94": [1.32, -2.33, 3.67], "Ga91": [1.39, 2.13, 4.22], "As89": [-0.3, -4.03, 4.21], "O102": [2.0, -2.56, 5.4], "Hf154": [-0.02, -2.35, 6.43], "O175": [-1.34, -0.96, 7.07], "O135": [1.43, -0.99, 7.21], "O139": [-1.66, -3.45, 7.29], "O137": [0.96, -3.7, 7.59]}}, "change of HSE06's formation energy in a cell of twice the area, eV": 0.01, "higher_forms_without_the_electronic_search": {"HSE06": [{"eV_higher": 0.19, "net_spin_moment_mu_B": 2, "new_bonds_angstrom": {"Ga50–Ga218": 2.56, "Ga67–Ga218": 2.54, "Ga72–Ga218": 2.55}}], "r²SCAN": [{"eV_higher": 0.08, "net_spin_moment_mu_B": 2, "new_bonds_angstrom": {"Ga50–Ga218": 2.52, "Ga67–Ga218": 2.5, "Ga72–Ga218": 2.53}}]}}, {"charge": "+1", "formation_energy_eV": {"HSE06": 2.56, "HISS": 2.58, "r²SCAN": 2.58}, "in_HSE06": {"net_spin_moment_mu_B": 1, "atoms": [{"atom": "Ga218", "bonds_angstrom": {"Ga72": 2.4, "Ga67": 2.433, "Ga50": 2.55}, "bond_angles_degrees": [110.4, 114.2, 122.7], "iao_charge": 0.03}], "new_bonds_angstrom": {"Ga50–Ga218": 2.55, "Ga67–Ga218": 2.43, "Ga72–Ga218": 2.4}, "largest_move_of_a_host_atom_angstrom": {"within 5 Å": 0.49, "beyond": 0.08}, "hirshfeld_spins": {"Ga218": 0.24, "Ga50": 0.18, "Ga67": 0.06, "As49": 0.05}, "hyperfine_couplings_MHz": [{"atom": "Ga50", "isotope": "Ga-69", "isotropic": 203.9, "principal_values": [141.8, 142.5, 327.5]}, {"atom": "Ga218", "isotope": "Ga-69", "isotropic": -117.8, "principal_values": [-208.5, -197.1, 52.1]}, {"atom": "Ga67", "isotope": "Ga-69", "isotropic": 73.1, "principal_values": [53.4, 55.5, 110.4]}, {"atom": "As39", "isotope": "As-75", "isotropic": 26.9, "principal_values": [9.9, 13.1, 57.6]}], "localised_orbitals": [{"eV": 0.27, "spin": "down", "filling": 0.0, "share_on_the_near_atoms": 0.71, "largest_shares": {"Ga218": 0.22, "Ga50": 0.16, "Ga67": 0.06, "As49": 0.05}}, {"eV": 0.9, "spin": "up", "filling": 0.0, "share_on_the_near_atoms": 0.7, "largest_shares": {"Ga218": 0.25, "Ga76": 0.18, "As87": 0.07}}, {"eV": 0.97, "spin": "down", "filling": 0.0, "share_on_the_near_atoms": 0.69, "largest_shares": {"Ga218": 0.24, "Ga76": 0.19, "As87": 0.07}}], "included_correction_for_periodic_images_eV": 0.06, "near_atoms_angstrom": {"Ga218": [0.07, 0.01, -0.01], "Ga72": [1.2, 2.12, 0.22], "Ga67": [1.23, -2.12, 0.12], "Ga50": [-1.68, -0.04, -1.86], "Ga76": [-1.79, -0.04, 2.76], "As39": [-0.12, -0.02, -3.75], "As55": [2.69, 2.02, -1.77], "As57": [2.7, -2.04, -1.85], "As83": [2.63, 2.04, 2.2], "As79": [2.87, -2.05, 1.96], "As49": [-2.98, 2.02, -1.85], "As64": [-0.24, -4.04, 0.24], "As51": [-3.04, -2.04, -1.75], "As77": [-2.86, 2.01, 2.06], "As65": [-0.16, 4.1, 0.29], "As87": [0.03, -0.12, 4.26], "As73": [-3.11, -2.04, 2.43]}}, "change of HSE06's formation energy in a cell of twice the area, eV": -0.01, "higher_forms_without_the_electronic_search": {"r²SCAN": [{"eV_higher": 0.11, "net_spin_moment_mu_B": 1, "new_bonds_angstrom": {"Ga67–Ga218": 2.45, "Ga72–Ga218": 2.4, "Ga76–Ga218": 2.52}}, {"eV_higher": 0.22, "net_spin_moment_mu_B": 1, "new_bonds_angstrom": {"Ga50–Ga218": 2.42, "Ga67–Ga218": 2.43, "Ga76–Ga218": 2.54}}]}}, {"charge": "0", "formation_energy_eV": {"HSE06": 2.6, "HISS": 2.73, "r²SCAN": 2.48}, "in_HSE06": {"net_spin_moment_mu_B": 0, "atoms": [{"atom": "Ga218", "bonds_angstrom": {"Ga72": 2.376, "Ga67": 2.391, "Ga50": 2.393}, "bond_angles_degrees": [114.2, 116.2, 117.2], "iao_charge": -0.09}], "new_bonds_angstrom": {"Ga50–Ga218": 2.39, "Ga67–Ga218": 2.39, "Ga72–Ga218": 2.38}, "largest_move_of_a_host_atom_angstrom": {"within 5 Å": 0.48, "beyond": 0.08}, "localised_orbitals": [{"eV": -0.06, "spin": "both", "filling": 1.0, "share_on_the_near_atoms": 0.62, "largest_shares": {"Ga218": 0.16, "Ga67": 0.08, "Ga50": 0.08, "As49": 0.05}}, {"eV": 1.14, "spin": "both", "filling": 0.0, "share_on_the_near_atoms": 0.7, "largest_shares": {"Ga218": 0.22, "Ga76": 0.2, "As87": 0.07, "As77": 0.04}}], "included_correction_for_periodic_images_eV": -0.01, "near_atoms_angstrom": {"Ga218": [0.0, 0.0, 0.0], "Ga72": [1.2, 2.03, 0.27], "Ga67": [1.24, -2.03, 0.18], "Ga50": [-1.68, -0.02, -1.71], "Ga76": [-1.77, -0.05, 2.74], "As39": [-0.19, -0.02, -3.73], "As55": [2.67, 2.01, -1.76], "As57": [2.68, -2.04, -1.84], "As64": [-0.21, -4.01, 0.23], "As83": [2.66, 2.05, 2.22], "As77": [-2.86, 2.01, 2.04], "As65": [-0.14, 4.06, 0.28], "As79": [2.91, -2.06, 1.98], "As51": [-3.06, -2.03, -1.79], "As49": [-3.01, 2.02, -1.89], "As87": [0.03, -0.13, 4.27], "As73": [-3.1, -2.04, 2.4]}}, "change of HSE06's formation energy in a cell of twice the area, eV": -0.01, "higher_forms_without_the_electronic_search": {"HSE06": [{"eV_higher": 0.14, "net_spin_moment_mu_B": 0, "new_bonds_angstrom": {"Ga50–Ga218": 2.39, "Ga67–Ga218": 2.65, "Ga72–Ga218": 2.39, "Ga76–Ga218": 2.55}}], "r²SCAN": [{"eV_higher": 0.19, "net_spin_moment_mu_B": 0, "new_bonds_angstrom": {"Ga67–Ga218": 2.4, "Ga72–Ga218": 2.4, "Ga76–Ga218": 2.4}}]}}, {"charge": "−1", "formation_energy_eV": {"HSE06": 3.06, "HISS": 3.43, "r²SCAN": 2.64}, "in_HSE06": {"net_spin_moment_mu_B": 1, "atoms": [{"atom": "Ga218", "bonds_angstrom": {"Ga50": 2.391, "Ga72": 2.395, "Ga76": 2.423, "Ga67": 2.541}, "bond_angles_degrees": [103.9, 105.8, 107.7, 109.5, 111.7, 117.4], "iao_charge": -0.28}], "new_bonds_angstrom": {"Ga50–Ga218": 2.39, "Ga67–Ga218": 2.54, "Ga72–Ga218": 2.39, "Ga76–Ga218": 2.42}, "largest_move_of_a_host_atom_angstrom": {"within 5 Å": 0.12, "beyond": 0.04}, "hirshfeld_spins": {"Ga218": 0.21, "Ga67": 0.19, "As57": 0.06, "As64": 0.05}, "hyperfine_couplings_MHz": [{"atom": "Ga67", "isotope": "Ga-69", "isotropic": 548.7, "principal_values": [485.4, 487.3, 673.6]}, {"atom": "As77", "isotope": "As-75", "isotropic": 102.0, "principal_values": [86.5, 89.3, 130.3]}, {"atom": "Ga76", "isotope": "Ga-69", "isotropic": 98.4, "principal_values": [83.1, 86.5, 125.7]}, {"atom": "Ga218", "isotope": "Ga-69", "isotropic": -35.5, "principal_values": [-109.5, -97.0, 100.1]}], "localised_orbitals": [{"eV": 0.03, "spin": "up", "filling": 1.0, "share_on_the_near_atoms": 0.69, "largest_shares": {"Ga218": 0.17, "Ga50": 0.12, "As87": 0.06, "Ga76": 0.05}}, {"eV": 0.04, "spin": "down", "filling": 1.0, "share_on_the_near_atoms": 0.72, "largest_shares": {"Ga218": 0.19, "Ga72": 0.13, "Ga50": 0.06, "Ga76": 0.05}}, {"eV": 0.11, "spin": "down", "filling": 1.0, "share_on_the_near_atoms": 0.7, "largest_shares": {"Ga218": 0.17, "Ga50": 0.1, "Ga76": 0.08, "As87": 0.07}}, {"eV": 0.18, "spin": "up", "filling": 1.0, "share_on_the_near_atoms": 0.62, "largest_shares": {"Ga218": 0.14, "Ga67": 0.1, "Ga76": 0.05, "As57": 0.05}}, {"eV": 0.85, "spin": "down", "filling": 0.0, "share_on_the_near_atoms": 0.71, "largest_shares": {"Ga218": 0.18, "Ga67": 0.18, "As57": 0.05, "As64": 0.05}}], "included_correction_for_periodic_images_eV": 0.05, "near_atoms_angstrom": {"Ga218": [-0.24, 0.02, 0.26], "Ga72": [1.19, 1.94, 0.21], "Ga50": [-1.54, -0.07, -1.74], "Ga67": [1.23, -2.05, 0.13], "Ga76": [-1.43, -0.16, 2.37], "As39": [-0.17, -0.02, -3.79], "As55": [2.68, 2.02, -1.78], "As57": [2.68, -2.01, -1.86], "As83": [2.62, 2.03, 2.21], "As64": [-0.25, -4.0, 0.24], "As79": [2.86, -2.02, 1.97], "As49": [-2.96, 1.97, -1.87], "As65": [-0.14, 4.02, 0.29], "As77": [-2.87, 1.92, 2.1], "As51": [-3.05, -2.01, -1.78], "As73": [-3.08, -1.99, 2.45], "As87": [-0.07, -0.14, 4.42]}}, "change of HSE06's formation energy in a cell of twice the area, eV": 0.01}, {"charge": "−2", "formation_energy_eV": {"HSE06": 3.7, "HISS": 4.23, "r²SCAN": 3.07}, "in_HSE06": {"net_spin_moment_mu_B": 0, "atoms": [{"atom": "Ga218", "bonds_angstrom": {"Ga72": 2.374, "Ga50": 2.377, "Ga67": 2.377, "Ga76": 2.39}, "bond_angles_degrees": [106.5, 107.3, 108.3, 109.8, 111.2, 113.5], "iao_charge": -0.39}], "new_bonds_angstrom": {"Ga50–Ga218": 2.38, "Ga67–Ga218": 2.38, "Ga72–Ga218": 2.37, "Ga76–Ga218": 2.39}, "largest_move_of_a_host_atom_angstrom": {"within 5 Å": 0.11, "beyond": 0.09}, "localised_orbitals": [{"eV": 0.28, "spin": "both", "filling": 1.0, "share_on_the_near_atoms": 0.71, "largest_shares": {"Ga218": 0.17, "Ga72": 0.12, "Ga50": 0.06, "Ga76": 0.05}}, {"eV": 0.35, "spin": "both", "filling": 1.0, "share_on_the_near_atoms": 0.71, "largest_shares": {"Ga218": 0.17, "Ga50": 0.12, "Ga76": 0.07, "As87": 0.07}}, {"eV": 0.49, "spin": "both", "filling": 1.0, "share_on_the_near_atoms": 0.68, "largest_shares": {"Ga218": 0.16, "Ga67": 0.12, "Ga76": 0.05, "As57": 0.04}}], "included_correction_for_periodic_images_eV": 0.22, "near_atoms_angstrom": {"Ga218": [-0.21, -0.05, 0.28], "Ga72": [1.15, 1.9, 0.22], "Ga50": [-1.56, -0.03, -1.68], "Ga67": [1.21, -1.95, 0.11], "Ga76": [-1.47, -0.09, 2.31], "As39": [-0.18, -0.03, -3.76], "As55": [2.68, 2.0, -1.76], "As57": [2.71, -2.06, -1.86], "As83": [2.61, 2.01, 2.21], "As64": [-0.21, -3.99, 0.24], "As65": [-0.14, 4.0, 0.3], "As79": [2.87, -2.06, 1.96], "As49": [-2.99, 1.98, -1.87], "As51": [-3.04, -2.01, -1.77], "As77": [-2.93, 1.95, 2.14], "As73": [-3.08, -1.98, 2.44], "As87": [-0.09, -0.15, 4.4]}}, "change of HSE06's formation energy in a cell of twice the area, eV": -0.02}], "to_add_to_HSE06's_formation_energies_eV": {"with Ga from GaAs that is in equilibrium with the element As": 0.93, "with As from GaAs that is in equilibrium with the element Ga": -0.93}, "charges_tried_and_not_held": {"r²SCAN": {"+3": "a hole lay in the stack's own filled states, wholly or in part"}}, "agreement_of_the_functionals": {"formation_energies_of_one_sign": "5 of 5"}, "run_times": ["r²SCAN relaxation in our DFT code, 21 runs (217 atoms): 143 to 2,221 s each on 16 vCPUs (AMD EPYC, AMD EPYC 9755, Intel Xeon, Intel Xeon 6975P-C).", "search of the defect's forms with the learned potential PET-MAD, 2 runs (217 atoms): 111 to 257 s each on 16 vCPUs (AMD EPYC, Intel Xeon).", "r²SCAN single point with a search for lower states in our DFT code, 6 runs (217 atoms): 204 to 633 s each on 32 vCPUs (AMD EPYC, Intel Xeon).", "r²SCAN rough single points on the proposed forms in our DFT code, 4 runs (217 atoms): 67 to 328 s each on 16 vCPUs (AMD EPYC, Intel Xeon, Intel Xeon Platinum 8488C).", "r²SCAN relaxation in our DFT code, 17 runs (217 atoms): 195 to 978 s each on 32 vCPUs (AMD EPYC, Intel Xeon).", "relaxations with a learned potential, and not DFT, 10 runs (217 atoms): 3 to 8 s each on one shared H100.", "HSE06 relaxation in our DFT code (217 atoms): 416 s on 32 vCPUs (AMD EPYC).", "HSE06 single point with a search for lower states in our DFT code, 13 runs (217 atoms): 62 to 408 s each on one H100.", "HSE06 relaxation in our DFT code, 12 runs (217 to 434 atoms): 19 to 342 s each on one H100.", "HISS single point with a search for lower states in our DFT code, 5 runs (217 atoms): 89 to 98 s each on one H100.", "HISS single point with a search for lower states in our DFT code (217 atoms): 97 s on one H200.", "TASK single point with a search for lower states in our DFT code, 5 runs (217 atoms): 19 to 32 s each on one H100.", "TASK single point with a search for lower states in our DFT code (217 atoms): 24 s on one H200.", "HSE06 relaxation in our DFT code (434 atoms): 2,775 s on 60 vCPUs (AMD EPYC)."]}